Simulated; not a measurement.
{"formula": "SrAg2V4O12", "space_group": "P4/nbm", "property": "surface energy and band edges", "of": {"face": "(1 1 0)", "termination": "half a plane of SrAg, with 2 O at 0.94 Å beneath it as cut"}, "method": {"name": "r²SCAN on a slab, with HSE06 for the band edges that are marked so", "program": "dft", "known_error": "In our tests on ten faces, ionisation energies were on average 0.4 eV off in HSE06 and 0.8 in r²SCAN, and up to 1.1 and 1.7 too low (MgO), and seven faces' affinities 0.3 and 0.4 eV off on average, and up to 0.9 and 1.2; the surface energy is untested."}, "notes": ["The band edges are the crystal's own, and leave out the face's states in the gap.", "The cut leaves half of one plane on each side, and a face that ends in a whole plane can have very different values.", "The slab is bare and stoichiometric. A learned potential (PET-OMat) chose its cut and starting positions, from which r²SCAN relaxed it, with its middle held. A reconstruction may have been missed.", "The remaining notes are on the crystal's structure and ground state.", "r²SCAN puts Cu's and Ag's filled d levels too high, so such a compound's gap is typically 0.8 to 1.5 eV too narrow, and can close."], "caution": "Some of these results are doubtful; see the notes after them.", "structure": {"origin_choice": 2, "cell": {"a": 10.543, "c": 4.976}, "sites": [["Ag", "4e", 0, 0, 0], ["Sr", "2a", 0.25, 0.25, 0], ["V", "8l", 0.5332, 0.25, 0.5], ["O", "8m", 0.1336, 0.8664, 0.3458], ["O", "16n", 0.0529, 0.1796, 0.2652]], "relaxed_in": "r²SCAN", "starting_structure": "a calculated one from the Materials Project", "slab": {"atoms": 114, "thickness_A": 22.4, "surface_cell": {"a": 4.98, "b": 14.91, "gamma": 90.0}}}, "values": {"surface_energy_J_per_m2": 0.71, "ionisation_energy_eV": 5.27, "electron_affinity_eV": 3.09, "ionisation_energy_hse06_eV": 6.01, "electron_affinity_hse06_eV": 2.68, "gap_at_face_eV": 1.66, "filled_surface_states_above_valence_top_eV": 0.26, "empty_surface_states_below_conduction_bottom_eV": 0.26, "tensile_surface_stress_averaged_over_directions_N_per_m": -0.7, "outer_atoms_move_out_from_slab_middle_A": {"Sr": -0.46, "Ag": -1.27}}, "ground_state": {"method": "r²SCAN", "program": "dft", "energy_above_hull_meV_per_atom": 0, "magnetic_order": "none"}, "notes_on_the_results": {"notes": ["Relaxing forms new V–O bonds of 1.84 Å.", "It moves Ag atoms by up to 1.4 Å, so the values are of a face that has rearranged, and may no longer end as it was cut.", "The cut breaks 10.8 Sr–O (2.57 Å) and 8.1 Ag–O (2.37 to 2.63 Å) bonds per nm², for the two new faces together."]}, "run_times": {"this_property": ["The learned potential PET-OMat, first guess at the structure, which DFT may not use (38 atoms): 13 s on 4 vCPUs (AMD EPYC).", "The learned potential PET-OMat, screening and relaxations of candidate slabs, 4 runs: from 2.7 min (at most 128 atoms, 1 face) to 12 min (at most 128 atoms, 8 faces) on 16 vCPUs, summing to 33 min.", "r²SCAN relaxation in a fixed cell, 5 runs (cell with vacuum): from 2.0 min (76 atoms, 8 k-points, 10 steps) to 6.6 min (190 atoms, 4 k-points, 10 steps) on 16 vCPUs (Intel Xeon), summing to 19 min.", "r²SCAN single point, 8 runs (cell with vacuum): from 22 s (76 atoms, 3 k-points) to 3.5 min (190 atoms, 4 k-points) on 16 vCPUs (Intel Xeon), summing to 12 min.", "r²SCAN single point, 3 runs (38 atoms): from 46 s (40 k-points) to 75 s (24 k-points) on 4 vCPUs (Intel Xeon), summing to 3.1 min.", "r²SCAN single point with band energies, 2 runs (cell with vacuum): 4.0 min (114 atoms, 10 k-points, bands at 22 k-points) and 9.7 min (190 atoms, 4 k-points, bands at 10 k-points) on 16 vCPUs (Intel Xeon).", "r²SCAN single point with band energies, 2 runs (38 atoms, bands at 1 k-point): 37 s (12 k-points) and 51 s (45 k-points) on 4 vCPUs (Intel Xeon).", "HSE06 single point with band energies (38 atoms, 45 k-points, bands at 4 k-points): 95 s on 32 vCPUs (Intel Xeon).", "HSE06 single point, 2 runs (cell with vacuum): 2.9 min (76 atoms, 3 k-points) and 11 min (114 atoms, 4 k-points) on 16 vCPUs (Intel Xeon).", "Together these used 26 vCPU-hours.", "These runs were for 3 cuts of its faces together."]}}